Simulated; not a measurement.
{"formula": "CaGe(BO3)2", "space_group": "R-3", "property": "refractive index and optical absorption", "method": {"name": "r²SCAN by independent particles, moved to HSE06's gap, without excitons, local fields, phonons or spin–orbit coupling", "program": "dft", "known_error": "In our tests on 54 crystals with direct gaps over 1.2 eV, it missed the refractive index measured below the gap by 3% on average, while Abbe numbers were about a quarter too high, and absorption near the edge was often only half the measured."}, "notes": ["The onsets share the error of HSE06's gap. In our tests on 19 crystals other than halides to which it gave over 6 eV, HSE06 missed the measured gap, mostly an edge of absorption, by 0.65 eV on average, and was usually too narrow.", "The remaining notes are on the crystal's structure and ground state.", "The gap in r²SCAN is typically 20 to 30% too narrow, by our tests."], "structure": {"cell": {"a": 4.708, "c": 15.637}, "sites": [["Ca", "3a", 0, 0, 0], ["Ge", "3b", 0, 0, 0.5], ["B", "6c", 0, 0, 0.2335], ["O", "18f", 0.0207, 0.4013, 0.9042]], "relaxed_in": "r²SCAN", "starting_structure": "a calculated one, made by putting other elements into a structure from the Materials Project or the Crystallography Open Database and relaxing it with the learned potential PET-OMat"}, "values": {"refractive_index_at_long_wavelengths": 1.73, "electronic_permittivity": 2.98, "refractive_index_at_589_nm": 1.74, "refractive_index_at_589_nm_by_polarisation": {"across c": 1.77, "along c": 1.69}, "birefringence_at_long_wavelengths": 0.072, "birefringence_at_589_nm": 0.075, "abbe_number": 68, "onset_of_direct_absorption_at_1_per_μm_eV": 6.95, "onset_above_band_gap_eV": 0.25, "onset_of_direct_absorption_at_10_per_μm_eV": 7.62, "direct_absorption_at_589_nm_per_μm": 0, "efficiency_of_an_ideal_solar_cell_0.5_μm_thick_by_direct_absorption_percent": 0.0}, "ground_state": {"method": "r²SCAN", "program": "dft", "energy_above_hull_meV_per_atom": 6, "magnetic_order": "none"}, "notes_on_the_results": {"notes": ["Every transition is moved up by 1.20 eV, which makes the least direct gap 6.95 eV, as in HSE06. The band gap in HSE06 is 6.70 eV, and without phonons nothing is absorbed between the two.", "The transition across r²SCAN's least direct gap, at Γ, is allowed: its Kane energy 2|p|²/m is 2.45 eV, as a mean over polarisations (3.7 across c and 0.00 along c). That is summed over the 2 transitions within about 0.03 eV of the lowest.", "Some polarisation reaches 1 per μm at 6.95 eV, and at 7.41 eV all of them do, a spread of 0.47 eV. By axis, it is first reached at 6.95 eV across c and 7.41 eV along c.", "Up to 14 eV, the mean ε₂, smoothed by 0.1 eV, has 5 peaks, of which the lowest in energy and the most prominent are 1.7 at 8.2 eV, 3.5 at 10.2 eV, 3.3 at 10.9 eV and 3.7 at 11.7 eV."]}, "run_times": {"this_property": ["HSE06 single point with band energies (10 atoms, 4×4×4 k-mesh, bands at 1 k-point): 12 s on 16 vCPUs (AMD EPYC).", "r²SCAN single point with independent-particle optics, 2 runs (10 atoms, 196 k-points): 5 s (1 k-point for the optics, 24 empty bands) and 5.9 min (32 empty bands, k·p interpolation between the k-points) on 4 vCPUs.", "Together these used 27 vCPU-minutes."]}}